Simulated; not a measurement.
{"formula": "La2SF4", "space_group": "P4_2/mnm", "property": "electronic permittivity and Born charges", "method": {"name": "HSE06 perturbation theory, with the ions held, on the structure from r²SCAN", "program": "dft", "known_error": "In our tests of HSE06 on 19 crystals without moments, the electronic permittivity was typically 2% from the measured one, and at worst 35% too low."}, "notes": ["The indices and the reflectance, at normal incidence, hold well below the gap and above the vibrations, and the polarisability is by Clausius and Mossotti's relation. A single permittivity is a mean over directions, and the single index and the reflectance follow from the mean electronic permittivity. The principal indices are listed lowest first, and the birefringence is their spread.", "Tensors have x along a and y in the plane of a and b, and a Born tensor is that of the atom at its site's listed position, with a row for each direction of the field.", "The structure's stability wasn't tested in HSE06.", "The remaining notes are on the crystal's structure and ground state.", "The gap of a halide in r²SCAN is typically 25 to 35% too narrow, by our tests."], "caution": "The crystal's structure or ground state is in some doubt; see the notes after the results.", "values": {"electronic_permittivity": 3.65, "refractive_index": 1.91, "principal_refractive_indices": [1.91, 1.91, 1.911], "birefringence": 0.001, "reflectance_below_the_gap": 0.098, "electronic_polarisability_Å3_per_formula_unit": 12.5, "electronic_permittivity_tensor": [[3.65, 0, 0], [0, 3.65, 0], [0, 0, 3.65]], "born_charges_e": [{"site": "La", "mean": 4.11, "tensor": [[4.04, 0.56, 0], [0.56, 4.04, 0], [0, 0, 4.25]]}, {"site": "S", "mean": -2.24, "tensor": [[-2.35, -0.03, 0], [-0.03, -2.35, 0], [0, 0, -2.02]]}, {"site": "F", "mean": -1.49, "tensor": [[-1.01, 0.3, 0], [0.27, -1.85, 0], [0, 0, -1.62]]}]}, "structure": {"cell": {"a": 7.479, "c": 3.999}, "sites": [["La", "4f", 0.2804, 0.2804, 0], ["S", "2a", 0, 0, 0], ["F", "8i", 0.1671, 0.5894, 0]], "relaxed_in": "r²SCAN", "starting_structure": "a calculated one from the Alexandria database"}, "ground_state": {"method": "r²SCAN", "program": "dft", "energy_above_hull_meV_per_atom": 6, "magnetic_order": "none"}, "notes_on_the_results": {"notes": ["The remaining notes are on the crystal's structure and ground state.", "Another structure of this formula, one from OQMD in space group R-3m, lies 6 meV per atom below the crystal."]}, "run_times": {"this_property": ["HSE06 single point (14 atoms, 12 k-points): 13 s on 16 vCPUs (Intel Xeon).", "HSE06 DFPT permittivity and Born charges with their ground state (14 atoms, 12 k-points, further k-points of its own for the field's response): 42 s on 16 vCPUs (Intel Xeon).", "Together these used 15 vCPU-minutes."]}}